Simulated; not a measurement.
{"formula": "ZnSn0.25Si0.75As2", "space_group": "I-42d", "property": "random alloy", "of": {"alloy": "ZnSn1-xSixAs2", "x": 0.75}, "method": {"name": "r²SCAN+rVV10 on a special quasirandom cell of 96 atoms, at 0 K and without the entropy of mixing; the gap is HSE06's without spin–orbit coupling, self-consistent on one k-point, plus what a dense mesh adds in the end members, and with degenerate band edges averaged", "program": "The DFT code, and icet 4.0 for the arrangement", "known_error": "In our tests on 14 alloys of tetrahedral semiconductors, the gap (with spin–orbit coupling, where that was calculated) was on average 0.2 eV narrower than the measured one (mostly at low temperature); outside the nitrides the bowing was on average 0.1 eV off, and usually too small; and six alloys' interaction parameters lay on average 0.03 eV from those fitted to phase diagrams, usually above."}, "notes": ["A point with no name holds a band edge of an end member, and in the alloy may lie on a valley's slope.", "The distances are means over each shared site's 4 nearest atoms.", "The formation energy is relative to hcp Zn, diamond Si, grey Sn and grey As.", "Coordinates of k are in the reciprocal axes of the conventional cell."], "caution": "Some of these results are doubtful; see the notes after them.", "structure": {"cell": {"a": 5.647, "c": 11.107}, "sites": [["Zn", "4a", 0, 0, 0], [{"Sn": 0.25, "Si": 0.75}, "4b", 0, 0, 0.5], ["As", "8d", 0.2531, 0.25, 0.125]], "relaxed_in": "r²SCAN+rVV10", "starting_structure": "one between the relaxed ZnSnAs2 and ZnSiAs2, both begun in the structure of ZnSnAs2, which is a measured one from the Crystallography Open Database"}, "values": {"band_gap_eV": 1.71, "band_gap_with_spin_orbit_eV": 1.65, "gap_type": "direct", "valence_top_at": "Γ", "conduction_bottom_at": "Γ", "gaps_to_the_conduction_edge_at_other_points_eV": {"near k = (0.06, 0, 1)": 1.77, "zone-boundary point k = (0.5, 0.5, 0)": 1.79}, "end_members_gaps_in_this_structure_eV": {"ZnSnAs2": 0.76, "ZnSiAs2": 1.75}, "mixing_energy_meV_per_atom": 9.5, "interaction_parameter_eV_per_shared_site": 0.203, "formation_energy_eV_per_atom": -0.253, "density_g_per_cm3": 4.99, "volume_Å3_per_atom": 22.14, "volume_above_vegards_law_percent": 0.0, "mean_nearest_neighbour_distances_Å": {"Sn–As": 2.58, "Si–As": 2.37}}, "ground_state": {"method": "r²SCAN+rVV10", "program": "dft", "energy_above_hull_meV_per_atom": 10}, "notes_on_the_results": {"notes": ["The gap lies 0.21 eV above the line between the end members', probably because one band edge is a different state in each end member, and the two states cross in between: in four of seven chalcopyrite alloys with Si, our gaps first rose steeply with x, and then far less or not at all. The bowing is then taken between unlike states.", "The gap with spin–orbit coupling is HSE06's, less the 0.06 eV that the coupling takes from r²SCAN+rVV10's gap in this cell.", "The structure is the supercell's average, in ZnSnAs2's symmetry, and the atoms lie up to 0.23 Å from its sites. A learned potential took the relaxation's first steps, and DFT finished it."]}, "run_times": {"this_property": ["r²SCAN+rVV10 single point, 6 runs (8 atoms): from 6 s (75 k-points) to 12 s (75 k-points, spin-polarised) on 4 vCPUs (AMD EPYC), summing to 54 s.", "r²SCAN+rVV10 relaxation (8 atoms, 5×5×5 k-mesh, 5 steps): 11 s on 4 vCPUs (AMD EPYC).", "r²SCAN+rVV10 single point with band energies, 2 runs (8 atoms, 147 k-points): 7 s (bands at 3 k-points) and 15 s (bands at 70 k-points) on 4 vCPUs (AMD EPYC).", "r²SCAN+rVV10+SOC single point with band energies, 2 runs (8 atoms, 75 k-points): 11 s (bands at 8 k-points) and 13 s (with a search for the band edges over many further k-points) on 16 vCPUs (AMD EPYC).", "The learned potential PET-MAD, first guess at the structure, which DFT may not use (8 atoms): 14 s on 4 vCPUs (AMD EPYC).", "r²SCAN+rVV10 single point, 5 runs (8 atoms): from 11 s (96 k-points) to 27 s (75 k-points, spin-polarised) on 4 vCPUs, summing to 1.7 min.", "r²SCAN+rVV10 relaxation, 2 runs (8 atoms, 5 steps): 14 s (32 k-points) and 16 s (75 k-points) on 4 vCPUs (Intel Xeon).", "r²SCAN+rVV10 relaxation (96 atoms, 2×2×2 k-mesh, 5 steps): 2.2 min on 16 vCPUs (Intel Xeon).", "r²SCAN+rVV10 single point with band energies, 4 runs (8 atoms): from 8 s (75 k-points, bands at 11 k-points) to 30 s (75 k-points, bands at 61 k-points) on 4 vCPUs (Intel Xeon), summing to 62 s.", "r²SCAN+rVV10 single point with band energies (96 atoms, 1 k-point, bands at 5 k-points): 78 s on 16 vCPUs (Intel Xeon).", "The learned potential PET-MAD, relaxations of the shaken end members, with the choice of their supercell (96 atoms): 29 s on 4 vCPUs (Intel Xeon).", "HSE06 single point with band energies, 4 runs (8 atoms, bands at 4 k-points): from 15 s (12 k-points) to 62 s (5×5×5 k-mesh) on 16 vCPUs (Intel Xeon), summing to 2.5 min.", "icet and the learned potential PET-MAD, search for a special quasirandom structure, and its relaxation to start DFT from (96 atoms): 33 s on 4 vCPUs (Intel Xeon).", "r²SCAN+rVV10+SOC single point with band energies, 2 runs (8 atoms, 12 k-points, bands at 4 k-points): 37 to 44 s each on 4 vCPUs (Intel Xeon).", "r²SCAN+rVV10+SOC single point with band energies (96 atoms, 1 k-point, bands at 1 k-point): 2.8 min on 16 vCPUs (Intel Xeon).", "HSE06 single point with unfolded bands (96 atoms, 1 k-point, bands at 3 k-points): 34 min on 32 vCPUs (Intel Xeon).", "Together these used 21 vCPU-hours.", "Of these, the runs added for a random alloy's supercell (methods run: r²SCAN+rVV10, a learned potential, HSE06, r²SCAN+rVV10+SOC) used 21 vCPU-hours.", "A calculation may also rest on runs that weren't added for it.", "Its runs, timed or not, include those on its pure end members."]}}